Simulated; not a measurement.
{"formula": "Rb2LaThS4", "space_group": "P2/m", "property": "relaxed structure and formation energy", "method": {"name": "r²SCAN+rVV10", "program": "our DFT code"}, "notes": ["A learned potential took the relaxation's first steps, and DFT finished it. No distortion of lower symmetry was looked for, except any that an order of spins or orbitals brings, so the crystal may be unstable against one.", "The values with spin–orbit coupling rest on a further run, with no atom moved. All the others leave it out. In our tests on ThN and ThTe, the coupling raised the formation energy by 0.01 eV per atom in our DFT code, but by 0.06 and 0.03 in VASP.", "The hull is built from a list of measured and predicted phases of these elements, in the same method. Most of those were relaxed by a learned potential and then loosely by DFT, which in a few left the potential's cell as it was.", "In our tests the cohesive energies of Th to Cm missed by up to 1 eV per atom.", "The states at the Fermi level are averaged over about 0.1 eV.", "A label such as Rb1 counts that element's sites, in the structure's order.", "The formation energy is relative to bcc Rb, double hcp La, fcc Th and orthorhombic S₈.", "Our list of phases has no other structure of this formula, so none was compared.", "Thorium has no stable isotope, so this crystal is radioactive."], "structure": {"cell": {"a": 7.286, "b": 4.202, "c": 8.011, "beta": 107.58}, "sites": [["Rb", "1a", 0, 0, 0], ["Rb", "1e", 0.5, 0.5, 0], ["La", "1f", 0, 0.5, 0.5], ["Th", "1g", 0.5, 0, 0.5], ["S", "2m", 0.245, 0, 0.7045], ["S", "2n", 0.2749, 0.5, 0.2975]], "relaxed_in": "r²SCAN+rVV10", "before_relaxation": {"source": "a calculated one from the Alexandria database", "space_group": "P2/m", "cell": {"a": 7.338, "b": 4.226, "c": 8.106, "beta": 107.43}, "sites": [["Rb", "1a", 0, 0, 0], ["Rb", "1e", 0.5, 0.5, 0], ["La", "1f", 0, 0.5, 0.5], ["Th", "1g", 0.5, 0, 0.5], ["S", "2m", 0.2444, 0, 0.7012], ["S", "2n", 0.2757, 0.5, 0.3009]]}}, "values": {"formation_energy_eV_per_atom": -2.049, "energy_above_hull_meV_per_atom": 39, "cohesive_energy_eV_per_atom": 5.12, "band_gap_eV": 0.0, "states_at_fermi_level_per_eV_per_atom": 0.53, "unenhanced_sommerfeld_coefficient_mJ_per_K2_per_mol_of_atoms": 1.25, "density_g_per_cm3": 4.76, "volume_Å3_per_atom": 29.22, "magnetic_order": "none", "formation_energy_with_spin_orbit_eV_per_atom": -2.048, "band_gap_with_spin_orbit_eV": 0.0, "states_at_fermi_level_with_spin_orbit_per_eV_per_atom": 0.52, "dimensions_of_bonding": 3, "is_polar": false, "nearest_neighbours_Å": {"Th–S": 2.82, "La–S": 2.92, "Rb–S": 3.28}, "neighbours": {"Rb1": "6 S (4 at 3.35 and 2 at 3.37 Å) [RbS₆ octahedron, angles 78 to 102°]", "Rb2": "6 S (2 at 3.28 and 4 at 3.29 Å) [RbS₆ octahedron, angles 77 to 103°]", "La": "6 S (4 at 2.92 and 2 at 2.93 Å) [LaS₆ octahedron, angles 85 to 95°]", "Th": "6 S (2 at 2.82 and 4 at 2.85 Å) [ThS₆ octahedron, angles 85 to 95°]", "S1": "1 Th at 2.82 Å, 2 La at 2.92 Å and 3 Rb (2 at 3.29 and 1 at 3.37 Å)", "S2": "2 Th at 2.85 Å, 1 La at 2.93 Å and 3 Rb (1 at 3.28 and 2 at 3.35 Å)"}, "lowest_mixture_of_other_formulas": [{"formula": "RbLaS2", "space_group": "R-3m", "share_of_atoms": 0.5, "formation_energy_eV_per_atom": -2.191, "structure_is_from": "the Materials Project"}, {"formula": "Rb2ThS3", "space_group": "C2/m", "share_of_atoms": 0.375, "formation_energy_eV_per_atom": -1.954, "structure_is_from": "Alexandria"}, {"formula": "ThS", "space_group": "Fm-3m", "share_of_atoms": 0.125, "formation_energy_eV_per_atom": -2.076, "structure_is_from": "the Materials Project"}], "energy_above_that_mixture_meV_per_atom": 39}, "notes_on_the_results": {"notes": ["Through its 6 S, La shares edges with 2 La and 4 Th. Through its 6 S, Th shares edges with 4 La and 2 Th. That count leaves out Rb.", "No lower state came from starting with parallel or opposed spins."], "on_the_method": {"known_error": "On compounds with a large volume per atom in our tests, it missed measured formation enthalpies by 0.06 eV per atom and volumes by 1.7% on average. Its competing phases and elements may have used any of our builds. Put on one zero, their energies agreed within 0.13 meV per atom in nine of ten, but about one magnetic run in fifty ended in another state."}}, "run_times": {"relaxation_and_ground_state": ["The learned potential PET-MAD, first guess at the structure, which DFT may not use (8 atoms): 19 s on 4 vCPUs (AMD EPYC).", "Our DFT code, r²SCAN+rVV10 single point, 4 runs (8 atoms): from 14 s (144 k-points, light settings) to 28 s (36 k-points, spin-polarised) on 4 vCPUs (Intel Xeon), summing to 80 s.", "Our DFT code, r²SCAN+rVV10 single point, 8 runs: from 5 s (8 atoms, 140 k-points, spin-polarised, light settings) to 21 s (16 atoms, 70 k-points, spin-polarised, light settings) on 16 vCPUs, summing to 1.7 min.", "Our DFT code, r²SCAN+rVV10 relaxation (8 atoms, 168 k-points, 4 steps): 16 s on 16 vCPUs (Intel Xeon).", "Our DFT code, r²SCAN+rVV10 single point with band energies (8 atoms, 200 k-points, bands at 276 k-points): 15 s on 16 vCPUs (Intel Xeon).", "Our DFT code, r²SCAN+rVV10 single point with density of states (8 atoms, 80 k-points, 640-point k-mesh for the density of states): 12 s on 16 vCPUs (Intel Xeon).", "Our DFT code, r²SCAN+rVV10+SOC single point with density of states (8 atoms, 80 k-points, 640-point k-mesh for the density of states): 36 s on 16 vCPUs (Intel Xeon).", "Together these used 55 vCPU-minutes."]}}